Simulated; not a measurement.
{"fragment": "Zn(C2H5)", "formula": "ZnC2H5", "face": "Mo(110)", "about": "Part of a network of reactions for the thermal atomic layer deposition of Mo on itself. The slab was cut from the crystal at rev-vdW-DF2's lattice (a = 3.149 Å), and is 6.7 Å thick, with its lowest 50% of atoms held. In rev-vdW-DF2's tests of this slab with Cl, CO and an adatom, a finer k-mesh than the energies' moved an energy of adsorption by up to 0.03 eV (1.5%), a wider cell (where the site was the same) by 0.02 eV (0.8%), and more held layers by 0.02 eV (0.9%), where the percentages are of those energies' mean size. ", "method": "Plane-wave PAW DFT. rev-vdW-DF2 made the structures and vibrations, from starts that learned potentials proposed, and r²SCAN+rVV10, optB88-vdW and RPBE are single points on those structures. optB88-vdW is close kin to rev-vdW-DF2, so their agreement shows little, and RPBE has no dispersion, so it binds large fragments too weakly. A star marks what is adsorbed. Each fragment is alone in its cell on a clean face, where a film that grows is crowded and rough. Energies are electronic, with no zero-point energy unless they say so. The slab is Mo64, with its lowest 32 atoms held, in a cell of 1.12 nm² by 25 Å, with a dipole correction. Its k-mesh is 2×2 shifted for structures and 3×3 for energies, which are extrapolated from a Gaussian smearing of 0.2 eV. Each energy had a search for lower electronic states. rev-vdW-DF2's also tested for a magnet, and the other methods have spin only where it found one. Free molecules and solids were relaxed in rev-vdW-DF2 too, in cells and meshes of their own, and each method has one cutoff for them and the slab. Atoms count as bonded within 1.22 times the sum of their covalent radii plus 0.1 Å, and hollows of different stacking aren't told apart. Wavenumbers are with the slab held still, so by the reduced mass the stretch of a bond to one of its atoms is too low, by up to about half where that atom is much the lighter.", "search": "The learned potential PET-MAD relaxed 112 starts, which were made by docking it at random sites. It then tried 64 changes to the lowest. Another learned potential relaxed 144 more starts. DFT relaxed 5 of the proposed structures.", "known_errors": ["Against 9 binding energies of H, O and small molecules on Ru, Rh and Ir, derived from measurements, the mean absolute error was 0.33 eV (29% of the mean size) in rev-vdW-DF2, 0.49 (43%) in r²SCAN+rVV10, 0.33 (29%) in optB88-vdW and 0.29 (25%) in RPBE. In rev-vdW-DF2, all of them were too strong. RPBE's error is mostly that of NH₃ and two alkanes, which it binds too weakly or not at all. In rev-vdW-DF2, 7 differences between them of over 0.2 eV (0.61 on average) were 25% off, and 100% had the right sign. So rev-vdW-DF2 missed our pass mark (0.2 eV and 25%, with differences under 50% off and 85% right in sign). Trends between faces are barely tested. No measured case had a halogen, a precursor or a large ligand, or was on Mo or a compound.", "In all 26 whole reactions that were checked against tabulated enthalpies (of metal halides, carbonyls and RuO₄), all four methods put the way from the gaseous precursor to the film too far uphill, by a mean 1.6 to 1.9 eV a molecule (47% to 57% of the mean size). Their spread doesn't show this error, and how it's shared among the steps is unknown.", "A random 75 early fragments were searched again, about three times as hard and from another seed. In rev-vdW-DF2 that found a state over 0.1 eV lower (3% of a mean formation energy) in 6 of them, by at most 0.8 eV. The larger ones among them had had about 50 to 65 starts on PET-MAD, where later ones have 112."], "first_starts_that_became_something_else_on_PET-MAD": {"Zn* + C2H5*": 19}, "formation_energy_eV": {"reaction": "Zn(solid) + 2 CH4(g) → Zn(C2H5)* + 1.5 H2(g)", "rev-vdW-DF2": 0.81, "r²SCAN+rVV10": 0.98, "optB88-vdW": 0.75, "RPBE": 1.15, "range": "0.40 eV, 43% of their mean size (0.23 eV without RPBE)", "signs": "agree"}, "in_rev-vdW-DF2": {"bonded": "Zn to 3 Mo", "bonds_to_the_slab_Å": {"Zn1–Mo(s)": [2.75, 2.75, 2.84]}, "own_bonds_Å": {"Zn1–C2": 1.98, "C2–H3": 1.1, "C2–H4": 1.1, "C2–C5": 1.53, "C5–H6": 1.1, "C5–H7": 1.1, "C5–H8": 1.1}, "bader_charge_e": -0.05, "bader_charges_e": {"Zn1": 0.23, "C2": -0.26, "H3": -0.01, "H4": -0.01, "C5": 0.04, "H6": -0.02, "H7": -0.01, "H8": -0.02}, "work_function_eV": {"clean": 4.84, "with_it": 4.79}, "d_band_centre_of_the_bonded_atoms_when_clean_eV": -0.21, "largest_move_of_a_slab_atom_Å": 0.03, "wavenumbers_cm-1": "8i 37 42 61 77 120 212 217 483 587 882 916 983 1107 1203 1358 1399 1439 1444 2908 2938 2963 2974 2994", "structure_Å": "Zn1 0.00 0.00 2.21; C2 0.46 -0.32 4.11; H3 -0.41 -0.82 4.56; H4 0.57 0.66 4.58; C5 1.73 -1.16 4.25; H6 1.64 -2.15 3.77; H7 1.98 -1.34 5.31; H8 2.61 -0.66 3.80; Mo(s) -0.58 -1.54 0.00; Mo(s) -1.48 1.05 0.03; Mo(s) 1.25 1.06 0.00"}, "run_times": ["a search for a fragment's poses with the learned potential PET-MAD (72 atoms): 398 s on 16 vCPUs (AMD EPYC).", "relaxations with a learned potential, and not DFT (72 atoms): 22 s on one shared H100.", "rev-vdW-DF2 relaxation of a slab, 6 runs (64 to 72 atoms): 29 to 878 s each on 16 vCPUs (AMD EPYC, Intel Xeon).", "rev-vdW-DF2 single point on a slab, with a search for lower electronic states, 3 runs (64 to 72 atoms): 20 to 485 s each on 16 vCPUs (AMD EPYC).", "r²SCAN+rVV10 single point on a slab, with a search for lower electronic states, 2 runs (64 to 72 atoms): 166 to 189 s each on 16 vCPUs (AMD EPYC).", "optB88-vdW single point on a slab, with a search for lower electronic states, 2 runs (64 to 72 atoms): 41 to 72 s each on 16 vCPUs (AMD EPYC).", "RPBE single point on a slab, with a search for lower electronic states, 2 runs (64 to 72 atoms): 45 to 75 s each on 16 vCPUs (AMD EPYC).", "rev-vdW-DF2 force constants of an adsorbate by finite differences in the DFT code, 2 runs (72 atoms): 493 to 523 s each on 16 vCPUs (AMD EPYC)."]}